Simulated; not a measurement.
{"formula": "Ni2AuZn8", "space_group": "C2/m", "property": "optical response and colour of a metal", "method": {"name": "r²SCAN", "program": "dft", "known_error": "In our tests on 21 metals, its reflectance near 633 nm missed the measured one by 4 percentage points in the median, but by 19 to 28 in copper, TiN and AuAl₂, and in an earlier test by 38 in VN."}, "notes": ["The spectrum is that of independent particles, without local fields or spin–orbit coupling. The free electrons' damping isn't calculated, but taken as 0.1 eV. The transitions between bands are smeared by 0.1 eV, and their lifetimes, which would smooth peaks and dips, are left out.", "A reflectance is a flat surface's at normal incidence, and the colour is that of its mirror reflection in daylight. They and ε are means over polarisations. The film is free-standing and has that mean ε, and the sunlight is AM1.5G. The sphere is far smaller than the wavelength, and a value for a range is a mean over photon energy.", "The lowest plasmon is taken as the first energy at which ε₁ rises through zero with an ε₂ under 2, or under 5 if that zero is sharp. The strongest peak of energy loss can lie far higher. Over 8 eV ε₁ often grazes zero, so the plasmon can be many eV wide, and another zero could have counted. Its energy hasn't been tested against measurement."], "values": {"unscreened_plasma_energy_of_free_electrons_eV": 6.65, "least_unscreened_plasma_energy_over_polarisations_eV": 5.47, "polarisation_of_plasmon_and_onset": "in the direction in which the crystal conducts best", "lowest_plasmon_eV": 13.05, "interband_onset_eV": null, "reflectance_percent": {"450 nm": 64, "550 nm": 64, "633 nm": 64, "650 nm": 65}, "permittivity_at_633_nm": {"ε1": -8.7, "ε2": 24}, "interband_ε2": {"0.5 eV": 65, "0.75 eV": 48, "1 eV": 31, "1.25 eV": 22, "1.5 eV": 22, "2 eV": 23, "3 eV": 13, "5 eV": 5.2}, "plasmonic_quality_−ε1/ε2_at_633_nm": 0.37, "colour_CIELAB": {"L*": 84, "a*": 0, "b*": 0, "C*": 0}, "sunlight_absorbed_by_an_opaque_piece_percent": 30, "daylight_through_a_10_nm_film_percent": 18, "width_of_hyperbolic_range_eV": 0.0, "absorption_of_a_small_sphere_in_water_um2_per_um3": {"400 to 700 nm": 13, "700 to 1350 nm": 4.0}, "mean_interband_ε2_from_800_to_2500_nm": 35}, "structure": {"cell": {"a": 13.548, "b": 3.751, "c": 6.104, "beta": 108.23}, "sites": [["Ni", "4i", 0.2754, 0, 0.3547], ["Au", "2a", 0, 0, 0], ["Zn", "4i", 0.1068, 0, 0.4653], ["Zn", "4i", 0.1851, 0, 0.9126], ["Zn", "4i", 0.3509, 0, 0.7896], ["Zn", "4i", 0.4516, 0, 0.2796]], "relaxed_in": "r²SCAN", "starting_structure": "a calculated one from the Alexandria database"}, "ground_state": {"method": "r²SCAN", "program": "dft", "energy_above_hull_meV_per_atom": 40, "magnetic_order": "none"}, "notes_on_the_results": {"notes": ["The free electrons' plasma energy is 6.65 eV (7.8 at 41° from a, 6.4 along b and 5.5 at 23° from c). The plasmon is given for light polarised in the direction in which the crystal conducts best. With the transitions between bands, the lowest plasmon lies at 13.05 eV, where that polarisation's ε₁ rises through zero and ε₂, with the free electrons' part, is 1.3.", "For light polarised in the direction in which the crystal conducts best, the ε₂ of the transitions between bands is already over 1 at 0.3 eV, the lowest energy that is looked at, so no onset is given. A clear window, in which it stays under 1 just above the plasmon, is looked for only where the plasmon lies under 5 eV.", "The absorption of a small sphere of it in water has no strong, clear peak between 0.5 and 5 eV, but rises to 91 μm² per μm³ by 5 eV. The sphere's plasmon needs ε₁ near −3.5 and a small ε₂."]}, "run_times": {"this_property": ["r²SCAN single point with independent-particle optics (11 atoms, 432 k-points, 135 bands, k·p interpolation between the k-points): 69 s on 16 vCPUs (AMD EPYC)."]}}